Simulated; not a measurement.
{"formula": "YCl3", "space_group": "C2/m", "property": "relaxed structure and ground state", "method": {"name": "r²SCAN+D4", "program": "dft", "in_general": "The crystal is relaxed with density functional theory in a plane-wave PAW code, using r²SCAN+D4, with spin. That is r²SCAN, a meta-GGA functional, with the D4 correction for dispersion forces. DFT starts from a learned potential's guess (PET-MAD or PET-OMat) where that lies near the starting structure, and from the starting structure too where the guess goes far. A few collinear magnetic orders are tried wherever a moment survives, and the relaxation keeps the starting symmetry unless such an order lowers it. All this is at 0 K, for perfectly ordered crystals, without zero-point energy, spin–orbit coupling or a Hubbard U. D4 adds an attraction between pairs of atoms, whose strength goes by their elements, their numbers of neighbours and their estimated charges, and a term for triples. For many elements the pairs' strength can change abruptly with the number of neighbours, which put steps of up to 40 meV per atom in the energies of their measured crystals as we scaled the cells. Such steps turned up with Be, Na, Mg, K, Ca, Cr, Mn, Fe, Co, Ni, Rb, Sr, Tc, Ru, Pd, In, Sn, Cs, Ba, Eu, Re, Os, Tl and Pb, though seldom with some of them. Smaller ones, of up to about 7 meV per atom, also turned up with some of the other elements, most often Mo and W."}, "values": {"volume_Å3_per_atom": 30.77, "density_g_per_cm3": 2.63, "formation_energy_eV_per_atom": -2.673, "band_gap_eV": 5.15, "least_direct_gap_eV": 5.24, "magnetic_order": "none"}, "structure": {"cell": {"a": 6.889, "b": 11.888, "c": 6.425, "beta": 110.66}, "sites": [["Y", "4g", 0, 0.1664, 0], ["Cl", "4i", 0.215, 0, 0.2488], ["Cl", "8j", 0.2402, 0.18, 0.7579]], "relaxed_in": "r²SCAN+D4", "starting_structure": "a measured one from the Crystallography Open Database", "before_relaxation": {"space_group": "C2/m", "cell": {"a": 6.92, "b": 11.94, "c": 6.44, "beta": 111}, "sites": [["Y", "4g", 0, 0.166, 0], ["Cl", "4i", 0.211, 0, 0.247], ["Cl", "8j", 0.229, 0.179, 0.76]]}}, "measured": ["Measured at an unlisted temperature: a = 6.920 Å, b = 11.940 Å, c = 6.440 Å and β = 111.00° (Templeton and Carter, Journal of Physical Chemistry 58, 940, 1954; COD 1528118). The relaxed volume is 0.9% smaller. In the measured cell, the relaxed fractional coordinates put every atom within 0.09 Å of its measured place."], "notes_on_the_results": {"notes": ["Relaxed YCl₃: space group C2/m, 8 atoms in the primitive cell, 30.77 Å³ per atom, 2.63 g/cm³", "Neighbours: Y has 6 Cl (4 at 2.64 and 2 at 2.65 Å) [YCl₆ octahedron, angles 83 to 94°]. Cl1 has 2 Y at 2.64 Å (97° apart). Cl2 has 2 Y at 2.64 and 2.65 Å (97° apart). The shortest Y–Y distance is 3.96 Å.", "The strongest bonds, judged by their lengths, form layers, and the shortest contact between those is Cl–Cl at 3.75 Å.", "Formation energy: −2.673 eV per atom, from hcp Y (space group P6_3/mmc, ferromagnetic in r²SCAN+D4, unlike the real metal; the moments lower it by about 40 meV per atom) and Cl₂ molecules.", "Magnetism: no moments survive from a start with parallel spins.", "Band gap (r²SCAN+D4): 5.15 eV, indirect, from Γ to the zone-boundary point k = (0, 1, 0). The least direct gap is 5.24 eV, at the zone-boundary point k = (0, 1, 0). Here k is in the reciprocal axes of the conventional cell."]}, "run_times": {"this_calculation": ["r²SCAN+D4 single point (8 atoms, 36 k-points, spin-polarised): 13 s on 4 vCPUs (AMD EPYC).", "r²SCAN+D4 relaxation (8 atoms, 36 k-points, 6 steps): 12 s on 4 vCPUs (AMD EPYC).", "r²SCAN+D4 relaxation (8 atoms, 180 k-points, 2 steps): 8 s on 16 vCPUs (AMD EPYC).", "r²SCAN+D4 single point with band energies, 2 runs (8 atoms, 36 k-points): 6 s (bands at 11 k-points) and 16 s (bands at 97 k-points) on 4 vCPUs (AMD EPYC).", "Together these used 5.3 vCPU-minutes."]}}